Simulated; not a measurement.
{"formula": "BaScS2F", "space_group": "P4/mmm", "property": "Seebeck coefficient against doping and temperature", "of": {"carriers": "holes"}, "method": {"name": "Boltzmann equation at a constant relaxation time, on HSE06's bands with spin–orbit coupling, as our own script fitted them to its levels and r²SCAN's", "program": "The DFT code and BoltzTraP2 26.3.1", "known_error": "In our only tests with gaps over 1 eV in r²SCAN, on three oxides and TiCoSb, whose gaps reach 2.2 eV, it fell short of all 14 measured coefficients, typically by a third."}, "notes": ["BoltzTraP2 interpolated the bands from 171 k-points that symmetry leaves distinct, and misses further points near the edges by about 1 meV.", "Each mass is that of one parabolic band with as many holes and the same conductivity or Seebeck coefficient.", "The values without an axis are for grains of all orientations side by side.", "While one sign of carrier conducts, the coefficient depends on how the relaxation time changes with energy, and not on its length. The second set of values has scattering in proportion to the density of states, which in doped crystals missed measurements by more, nearly always falling short, and sometimes had the wrong sign.", "Doping only moves the Fermi level in the static crystal's bands, which is crude at 10²¹ per cm³. Phonon drag and polarons are left out, and whether the crystal can be so doped or so heated isn't calculated.", "The remaining notes are on the crystal's structure and ground state.", "The gap in r²SCAN is typically 20 to 30% too narrow, by our tests."], "structure": {"cell": {"a": 5.106, "c": 4.153}, "sites": [["Ba", "1a", 0, 0, 0], ["Sc", "1d", 0.5, 0.5, 0.5], ["S", "2e", 0, 0.5, 0.5], ["F", "1c", 0.5, 0.5, 0]], "relaxed_in": "r²SCAN", "starting_structure": "a calculated one from the Alexandria database"}, "values": {"net_doping_per_cm3": [1e+18, 1e+19, 1e+20, 1e+21], "seebeck_coefficient_microvolt_per_K": {"300 K": [448, 255, 98, 40], "600 K": [551, 354, 176, 82], "900 K": [625, 428, 243, 123]}, "seebeck_coefficient_with_scattering_by_density_of_states_microvolt_per_K": {"300 K": [389, 199, 54, -4], "600 K": [481, 285, 107, 6], "900 K": [538, 341, 153, 25]}, "seebeck_coefficient_by_axis_microvolt_per_K": {"a": {"300 K": [448, 256, 99, 41], "600 K": [552, 356, 177, 83], "900 K": [627, 430, 245, 123]}, "c": {"300 K": [439, 246, 87, 14], "600 K": [530, 334, 152, 59], "900 K": [596, 399, 213, 118]}}, "conductivity_over_relaxation_time_1e18_per_ohm_m_s": {"300 K": [0.051, 0.5, 4.6, 30], "600 K": [0.045, 0.45, 4.2, 29], "900 K": [0.039, 0.39, 3.7, 29]}, "conductivity_over_relaxation_time_by_axis_1e18_per_ohm_m_s": {"a": {"300 K": [0.071, 0.71, 6.5, 43], "600 K": [0.063, 0.63, 5.9, 43], "900 K": [0.056, 0.55, 5.3, 41]}, "c": {"300 K": [0.01, 0.1, 0.84, 3.1], "600 K": [0.0082, 0.08, 0.7, 3.1], "900 K": [0.0063, 0.063, 0.56, 3.2]}}, "fermi_level_below_the_valence_band_top_eV": {"300 K": [-0.07, -0.01, 0.1, 0.34], "600 K": [-0.2, -0.08, 0.07, 0.33], "900 K": [-0.36, -0.18, 0.02, 0.3]}, "conductivity_mass_in_electron_masses": {"300 K": [0.55, 0.56, 0.62, 0.94], "600 K": [0.63, 0.63, 0.68, 0.96], "900 K": [0.72, 0.72, 0.76, 0.98]}, "seebeck_mass_in_electron_masses": {"300 K": [0.7, 0.71, 0.76, 1.3], "600 K": [0.78, 0.78, 0.84, 1.4], "900 K": [0.93, 0.93, 0.99, 1.6]}, "highest_power_factor_over_relaxation_time_1e10_W_per_m_K2_s": {"300 K": 4.9, "600 K": 20, "900 K": 43}, "doping_at_that_power_factor_per_cm3": {"300 K": 1e+21, "600 K": 1e+21, "900 K": 1e+21}, "seebeck_coefficient_at_that_power_factor_microvolt_per_K": {"300 K": 40, "600 K": 82, "900 K": 123}, "with_a_coefficient_of_at_least_100_microvolt_per_K": {"highest_power_factor_over_relaxation_time_1e10_W_per_m_K2_s": {"300 K": 4.6, "600 K": 15}, "doping_at_that_power_factor_per_cm3": {"300 K": 6e+19, "600 K": 4e+20}, "seebeck_coefficient_at_that_power_factor_microvolt_per_K": {"300 K": 128, "600 K": 100}}, "gap_of_these_bands_eV": 2.26}, "ground_state": {"method": "r²SCAN", "program": "dft", "energy_above_hull_meV_per_atom": 0, "magnetic_order": "none"}, "notes_on_the_results": {"notes": ["The bands are r²SCAN's, corrected by a fit to HSE06's own levels at 60 k-points. Near the edges the fit misses a point that is left out of it by about 2 meV, on average.", "The bands have a gap of 2.26 eV, against a gap of 1.63 eV in r²SCAN with spin–orbit coupling.", "Within 0.3 eV of their top, the valence bands have maxima at A (one valley). Valleys with a barrier of under 15 meV between them count as one.", "The highest power factor is sought among the dopings of 10¹⁷ to 10²¹ per cm³ that give the coefficient the carriers' own sign, and leave the Fermi level within 0.5 eV of the gap. At 300, 600 and 900 K it is still rising at one of those limits. At 300 and 600 K its coefficient is under 100 μV/K in size, so the carriers' own conduction of heat would leave a poor thermoelectric."]}, "run_times": {"this_property": ["r²SCAN+SOC single point with band energies, 2 runs (5 atoms, 96 k-points): 8 s (bands at 12 k-points) and 15 s (bands at 48 k-points) on 4 vCPUs.", "r²SCAN+SOC single point with band energies, 2 runs (5 atoms, 96 k-points): 9 s (bands at 96 k-points) and 9 s (bands at 71 k-points) on 16 vCPUs (AMD EPYC).", "Gaussian-process model of a hybrid's correction to the bands, 3 runs: 1 s each on 4 vCPUs (AMD EPYC), summing to 3 s.", "HSE06+SOC single point with band energies, 2 runs (5 atoms, 54 k-points, light settings): 24 s (bands at 20 k-points) and 27 s (bands at 28 k-points) on 16 vCPUs (AMD EPYC).", "BoltzTraP2, band interpolation and Boltzmann transport (5 atoms, 8 bands, 171 irreducible k-points): 5 s on 4 vCPUs (AMD EPYC).", "BoltzTraP2, band interpolation and search for valleys (5 atoms, 8 bands, 171 irreducible k-points): 2 s on 4 vCPUs (AMD EPYC).", "Together these used 21 vCPU-minutes."]}}